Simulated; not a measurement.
{"formula": "CsRb2I3", "space_group": "P-3m1", "property": "refractive index and optical absorption", "method": {"name": "r²SCAN with spin–orbit coupling, by independent particles, with the shift that would give HSE06's gap without the coupling, and without excitons, local fields or phonons", "program": "dft", "known_error": "In our tests it missed 15 measured gaps of compounds of Tl, Pb or Bi by 0.4 eV on average, mostly too low, and eight refractive indices were 4% too high."}, "notes": ["Each transition is smeared by 0.1 eV, which limits how well an onset is placed.", "The onsets rest on HSE06's gap, which is too narrow in such halides, and leave out excitons, which lower a real edge and so take back part of that error. In our tests on five, that gap lay from 1.5 eV under the measured edge of absorption to 0.3 above it.", "The remaining notes are on the crystal's structure and ground state.", "The gap of a halide in r²SCAN+rVV10 is typically 25 to 35% too narrow, by our tests.", "With spin–orbit coupling a gap in r²SCAN+rVV10 is usually too narrow, so it needn't be nearer the real one than the gap without."], "structure": {"cell": {"a": 5.24, "c": 12.91}, "sites": [["Cs", "1a", 0, 0, 0], ["Rb", "2d", "1/3", "2/3", 0.3399], ["I", "1b", 0, 0, 0.5], ["I", "2d", "1/3", "2/3", 0.82]], "relaxed_in": "r²SCAN+rVV10", "starting_structure": "a calculated one from the Open Quantum Materials Database"}, "values": {"refractive_index_at_long_wavelengths": 1.7, "electronic_permittivity": 2.89, "refractive_index_at_589_nm": 1.74, "birefringence_at_long_wavelengths": 0.002, "birefringence_at_589_nm": 0.002, "abbe_number": 26, "onset_of_direct_absorption_at_1_per_μm_eV": 4.65, "onset_above_band_gap_eV": 0.03, "onset_of_direct_absorption_at_10_per_μm_eV": 5.36, "direct_absorption_at_589_nm_per_μm": 0, "efficiency_of_an_ideal_solar_cell_0.5_μm_thick_by_direct_absorption_percent": 0.0}, "ground_state": {"method": "r²SCAN+rVV10", "program": "dft", "energy_above_hull_meV_per_atom": 15, "magnetic_order": "none"}, "notes_on_the_results": {"notes": ["Every transition is moved up by 0.40 eV, which without the coupling would make the least direct gap 4.93 eV, as in HSE06. The coupling narrows r²SCAN's least direct gap by 0.31 eV, to 4.22 eV, which the shift makes 4.62 eV. It narrows r²SCAN's band gap by 0.31 eV, and the same change turns the 4.93 eV in HSE06 into 4.62 eV.", "The polarisations' onsets lie close together: their spread, from where one reaches 1 per μm to where all do, is 0.01 eV.", "Up to 12 eV, the mean ε₂, smoothed by 0.1 eV, has peaks of 4.0 at 6.8 eV and 4.2 at 8.5 eV.", "Without the coupling, by the same functional and shift, absorption would reach 1 per μm at 4.93 eV, which is at its band gap of 4.93 eV; the index at 589 nm would be 1.73; the Abbe number would be 27.2; a film's efficiency would be 0.0%."]}, "run_times": {"this_property": ["r²SCAN single point, 2 runs (6 atoms): 6 s (144 k-points) and 9 s (36 k-points) on 4 vCPUs.", "r²SCAN single point with band energies, 2 runs (6 atoms, 36 k-points): 4 s (bands at 3 k-points) and 24 s (bands at 51 k-points) on 4 vCPUs.", "HSE06 single point with band energies (6 atoms, 36 k-points, bands at 4 k-points): 20 s on 16 vCPUs (Intel Xeon).", "r²SCAN+SOC single point with band energies (6 atoms, 36 k-points, with a search for the band edges over many further k-points): 10 s on 16 vCPUs (Intel Xeon).", "r²SCAN+SOC single point with independent-particle optics (6 atoms, 81 k-points, 5,184-point k-mesh for the optics, 178 bands): 3.8 min on 16 vCPUs (AMD EPYC).", "r²SCAN single point with independent-particle optics (6 atoms, 81 k-points, 5,184-point k-mesh for the optics, 89 bands): 53 s on 16 vCPUs (Intel Xeon).", "r²SCAN single point with independent-particle optics (6 atoms, 81 k-points, 89 bands, k·p interpolation between the k-points): 58 s on 4 vCPUs (Intel Xeon).", "Together these used 89 vCPU-minutes."]}}